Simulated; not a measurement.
{"series": "A free film of Hf0.5Zr0.5O2, 6 layers of cations thick, with 4 in each, at its crystal's own lattice, with 2 × (H2O taken up) on each face of the cell, doped with 1 × (2 La for Hf and 1 O vacancy) in the cell", "what_changes": "the phase and its face", "about": "These values are gathered from the members' own records, and the series may have further members that aren't given here. A pair of members is compared in the methods that have both. The methods disagree on it if two put it in opposite orders, each by more than any stated margin, and it's otherwise too close to tell if one is within that margin. Signs are counted likewise. A percentage is null where the mean size is within the margin. Agreement between methods doesn't show that they're right.", "quantities": [{"quantity": "the segregation energy from the second to the top layer, in eV for each atom of the first-named dopant", "methods_and_checks": ["Single points, in VASP unless another code is named, on r²SCAN+rVV10 structures that the learned potential PET-MAD searched, at 0 K with static nuclei. One-shot HSE06 is HSE06's energy and levels on r²SCAN+rVV10's orbitals, without self-consistency. Each member is in the lowest form that was found to keep its phase and its dopants' depth, and their sites in those needn't be alike. r²SCAN+rVV10's segregation energies, against 4 estimated from annealed surfaces (Y in ZrO2 and Al2O3, Ca in MgO and Mg in Al2O3): 143% off on average (our mark is 50%), and 3 are too large in size; 4 of 4 have the right sign. This missed our marks. Their trends across dopants, and the solution energies, are unchecked. A search with twice the effort, from another seed, found a lower form, by over 0.05 eV a cell, in 3 of 35 of the dopants' depths that keep their phase. The largest gain was 1.05 eV a cell, or 70% of their mean solution energy."], "members": [{"member": "monoclinic (P2₁/c), (-111)", "note": "Its record lists doubts.", "r²SCAN+rVV10": -0.989, "r²SCAN": -0.987, "PBEsol": -0.877, "LDA": -0.837, "one-shot HSE06": -0.959}, {"member": "tetragonal (P4₂/nmc), (101)", "note": "Its record lists doubts. With the dopants in the middle, a lower form only narrowly fails our mark for keeping the phase, so no value here counts from there.", "r²SCAN+rVV10": -0.478, "r²SCAN": -0.441, "PBEsol": -0.349, "LDA": -0.366, "one-shot HSE06": -0.427}], "agreement": {"margin": 0.03, "all methods": {"on_each_member's_sign": {"agree": 2, "disagree": 0}, "on_each_pair's_order": {"agree": 1, "disagree": 0}}, "r²SCAN against r²SCAN+rVV10": {"on_each_member's_sign": {"agree": 2, "disagree": 0}, "on_each_pair's_order": {"agree": 1, "disagree": 0}, "mean_difference": 0.0195, "mean_absolute_difference_as_percent_of_the_mean_size": 2.7, "mean_absolute_difference_in_changes_between_members_as_percent_of_their_mean_size": 6.8}, "PBEsol against r²SCAN+rVV10": {"on_each_member's_sign": {"agree": 2, "disagree": 0}, "on_each_pair's_order": {"agree": 1, "disagree": 0}, "mean_difference": 0.12, "mean_absolute_difference_as_percent_of_the_mean_size": 16.4, "mean_absolute_difference_in_changes_between_members_as_percent_of_their_mean_size": 3.3}, "LDA against r²SCAN+rVV10": {"on_each_member's_sign": {"agree": 2, "disagree": 0}, "on_each_pair's_order": {"agree": 1, "disagree": 0}, "mean_difference": 0.132, "mean_absolute_difference_as_percent_of_the_mean_size": 18.0, "mean_absolute_difference_in_changes_between_members_as_percent_of_their_mean_size": 7.8}, "one-shot HSE06 against r²SCAN+rVV10": {"on_each_member's_sign": {"agree": 2, "disagree": 0}, "on_each_pair's_order": {"agree": 1, "disagree": 0}, "mean_difference": 0.0405, "mean_absolute_difference_as_percent_of_the_mean_size": 5.5, "mean_absolute_difference_in_changes_between_members_as_percent_of_their_mean_size": 4.1}}}, {"quantity": "the solution energy in the top layer, against the dopants' and the host's own compounds, in eV for each atom of the first-named dopant", "methods_and_checks": ["Single points, in VASP unless another code is named, on r²SCAN+rVV10 structures that the learned potential PET-MAD searched, at 0 K with static nuclei. One-shot HSE06 is HSE06's energy and levels on r²SCAN+rVV10's orbitals, without self-consistency. Each member is in the lowest form that was found to keep its phase and its dopants' depth, and their sites in those needn't be alike. r²SCAN+rVV10's segregation energies, against 4 estimated from annealed surfaces (Y in ZrO2 and Al2O3, Ca in MgO and Mg in Al2O3): 143% off on average (our mark is 50%), and 3 are too large in size; 4 of 4 have the right sign. This missed our marks. Their trends across dopants, and the solution energies, are unchecked. A search with twice the effort, from another seed, found a lower form, by over 0.05 eV a cell, in 3 of 35 of the dopants' depths that keep their phase. The largest gain was 1.05 eV a cell, or 70% of their mean solution energy."], "members": [{"member": "monoclinic (P2₁/c), (-111)", "note": "Its record lists doubts.", "r²SCAN+rVV10": -0.174, "r²SCAN": -0.16, "PBEsol": -0.211, "LDA": -0.273, "one-shot HSE06": -0.215}, {"member": "tetragonal (P4₂/nmc), (101)", "note": "Its record lists doubts. With the dopants in the middle, a lower form only narrowly fails our mark for keeping the phase, so no value here counts from there.", "r²SCAN+rVV10": -0.644, "r²SCAN": -0.625, "PBEsol": -0.629, "LDA": -0.709, "one-shot HSE06": -0.699}], "agreement": {"margin": 0.03, "all methods": {"on_each_member's_sign": {"agree": 2, "disagree": 0}, "on_each_pair's_order": {"agree": 1, "disagree": 0}}, "r²SCAN against r²SCAN+rVV10": {"on_each_member's_sign": {"agree": 2, "disagree": 0}, "on_each_pair's_order": {"agree": 1, "disagree": 0}, "mean_difference": 0.0165, "mean_absolute_difference_as_percent_of_the_mean_size": 4.0, "mean_absolute_difference_in_changes_between_members_as_percent_of_their_mean_size": 1.1}, "PBEsol against r²SCAN+rVV10": {"on_each_member's_sign": {"agree": 2, "disagree": 0}, "on_each_pair's_order": {"agree": 1, "disagree": 0}, "mean_difference": -0.011, "mean_absolute_difference_as_percent_of_the_mean_size": 6.4, "mean_absolute_difference_in_changes_between_members_as_percent_of_their_mean_size": 11.1}, "LDA against r²SCAN+rVV10": {"on_each_member's_sign": {"agree": 2, "disagree": 0}, "on_each_pair's_order": {"agree": 1, "disagree": 0}, "mean_difference": -0.082, "mean_absolute_difference_as_percent_of_the_mean_size": 20.0, "mean_absolute_difference_in_changes_between_members_as_percent_of_their_mean_size": 7.2}, "one-shot HSE06 against r²SCAN+rVV10": {"on_each_member's_sign": {"agree": 2, "disagree": 0}, "on_each_pair's_order": {"agree": 1, "disagree": 0}, "mean_difference": -0.048, "mean_absolute_difference_as_percent_of_the_mean_size": 11.7, "mean_absolute_difference_in_changes_between_members_as_percent_of_their_mean_size": 3.0}}}, {"quantity": "the change in the top's vacuum level over the bottom's, with the dopants in the top layer, in eV", "methods_and_checks": ["Single points, in VASP unless another code is named, on r²SCAN+rVV10 structures that the learned potential PET-MAD searched, at 0 K with static nuclei. One-shot HSE06 is HSE06's energy and levels on r²SCAN+rVV10's orbitals, without self-consistency. Each member is in the lowest form that was found to keep its phase and its dopants' depth, and their sites in those needn't be alike. It hasn't been checked against measurements. A search with twice the effort, from another seed, found a lower form, by over 0.05 eV a cell, in 3 of 35 of the dopants' depths that keep their phase. The largest gain was 1.05 eV a cell, or 70% of their mean solution energy. With hydrogen on the faces, the levels depend on which of several nearly tied arrangements is lowest. In 33 of our first 94 watered films with several forms, those within 0.1 eV of each other differed by over 0.5 eV in the vacuum's step, and by up to 1.9 eV, or 30% of an ionisation energy. A doped film often has several nearly tied forms, and which is lowest can change the vacuum's step by 1 eV, or as much as its whole size."], "members": [{"member": "monoclinic (P2₁/c), (-111)", "note": "Its record lists doubts.", "r²SCAN+rVV10": -0.36, "r²SCAN": -0.37, "PBEsol": -0.34, "LDA": -0.3}, {"member": "tetragonal (P4₂/nmc), (101)", "note": "Its record lists doubts. With the dopants in the middle, a lower form only narrowly fails our mark for keeping the phase, so no value here counts from there.", "r²SCAN+rVV10": -0.92, "r²SCAN": -0.93, "PBEsol": -0.87, "LDA": -0.86}], "agreement": {"margin": 0.05, "all methods": {"on_each_member's_sign": {"agree": 2, "disagree": 0}, "on_each_pair's_order": {"agree": 1, "disagree": 0}}, "r²SCAN against r²SCAN+rVV10": {"on_each_member's_sign": {"agree": 2, "disagree": 0}, "on_each_pair's_order": {"agree": 1, "disagree": 0}, "mean_difference": -0.01, "mean_absolute_difference_as_percent_of_the_mean_size": 1.6, "mean_absolute_difference_in_changes_between_members_as_percent_of_their_mean_size": 0.0}, "PBEsol against r²SCAN+rVV10": {"on_each_member's_sign": {"agree": 2, "disagree": 0}, "on_each_pair's_order": {"agree": 1, "disagree": 0}, "mean_difference": 0.035, "mean_absolute_difference_as_percent_of_the_mean_size": 5.5, "mean_absolute_difference_in_changes_between_members_as_percent_of_their_mean_size": 5.4}, "LDA against r²SCAN+rVV10": {"on_each_member's_sign": {"agree": 2, "disagree": 0}, "on_each_pair's_order": {"agree": 1, "disagree": 0}, "mean_difference": 0.06, "mean_absolute_difference_as_percent_of_the_mean_size": 9.4, "mean_absolute_difference_in_changes_between_members_as_percent_of_their_mean_size": 0.0}}}]}